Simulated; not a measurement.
{"formula": "KZn4P3", "space_group": "R-3m", "property": "vacancy", "of": {"defect": "P vacancy", "site": ["P", "3b", 0, 0, 0.5], "charge": 0}, "method": {"name": "r²SCAN supercell, relaxed in a fixed cell", "program": "dft", "known_error": "In 25 pure metals the vacancy's energy was 0.3 eV from the measured one on average and up to 1.1 eV off, and five vacancies other than O's in compounds with a gap were 0.2 to 1.1 eV too low; no alloy or metallic compound was checked, and of magnetic compounds only two oxides, whose O vacancies were 0.3 and 0.9 eV too high."}, "notes": ["It is in a supercell of 64 atoms that repeats every 10.6 Å.", "In the compound the chemical potential of P is at most its element's, and wherever it is lower, the vacancy costs less by as much.", "Only the neutral defect was calculated, though in a crystal with a gap a charged one may cost less.", "An element's sites are numbered in the order in which the structure lists them."], "caution": "The crystal's structure or ground state is in some doubt; see the notes after the results.", "structure": {"cell": {"a": 4.015, "c": 34.23}, "sites": [["K", "3a", 0, 0, 0], ["Zn", "6c", 0, 0, 0.1964], ["Zn", "6c", 0, 0, 0.4134], ["P", "3b", 0, 0, 0.5], ["P", "6c", 0, 0, 0.265]], "relaxed_in": "r²SCAN", "starting_structure": "a measured one from the Crystallography Open Database"}, "values": {"formation_energy_with_its_atom_put_in_its_element_eV": 2.2, "the_same_with_no_atom_moved_eV": 2.74, "element_as": "black P (space group Cmce; measured enthalpies usually start from red P or else from white P, which lies higher)", "change_of_net_moment_muB": null}, "ground_state": {"method": "r²SCAN", "program": "dft", "energy_above_hull_meV_per_atom": 0, "magnetic_order": "none"}, "notes_on_the_results": {"notes": ["Of the sites that DFT relaxed, the cheapest is P1.", "Relaxing moves the nearest atoms: 8 Zn by between 0.29 Å inwards and 0.02 Å outwards. The distances that shorten by 0.4 Å or more, to under 3.6 Å, are 2 Zn–Zn from 3.08 to 2.60 Å.", "It has no moment in this cell, where both spins share an odd number of electrons equally, though a lone vacancy would have at least one unpaired. The crystal's gap in r²SCAN is 0.73 eV, and the vacancy leaves 3.0 empty states in it, about 0.5 eV above the valence band (from −0.1 to 0.7 eV in this cell). Its filled levels lie in the valence band or near it, so any electrons that it frees lie that low, which doesn't rule out a deep donor.", "A learned potential (PET-OMat) gave DFT its first guesses, and found no other low minimum by pushing the atoms around this vacancy. From the undistorted crystal, DFT reached the same energy. Also relaxed: P2, 0.11 eV higher (its largest move is Zn's 0.72 Å, its shortest new contact is P–Zn at 2.47 Å and its highest filled level lies about 0.9 eV above the valence band).", "The remaining notes are on the crystal's structure and ground state.", "Learned potentials relaxed some other structures of this formula and put them higher, and DFT didn't calculate them, so one may still be lower.", "At its size, the gap in r²SCAN is typically 20 to 40% too narrow, by our tests, and can be under half the real one."]}, "run_times": {"this_property": ["The learned potential PET-OMat, relaxations of a supercell with a vacancy (63 atoms, 2 defect positions): 57 s on 16 vCPUs (AMD EPYC).", "r²SCAN relaxation in a fixed cell, 5 runs (12 k-points): from 28 s (63 atoms, 6 steps) to 1.8 min (63 atoms, 7 steps) on 16 vCPUs (Intel Xeon), summing to 4.8 min.", "r²SCAN single point, 12 runs (63 atoms): from 22 s (12 k-points) to 2.8 min (36 k-points) on 16 vCPUs (Intel Xeon), summing to 17 min.", "r²SCAN single point, 2 runs (8 atoms): 11 s (96 k-points) and 38 s (288 k-points) on 4 vCPUs (Intel Xeon 6975P-C).", "Together these used 6.1 vCPU-hours.", "Its runs, timed or not, include those on the perfect crystal, but not any shared ones behind its element's energy."]}}